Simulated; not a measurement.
{"formula": "DyMnO3", "space_group": "Pnma", "property": "Bader charges", "method": {"name": "r²SCAN+U (U = 1.7 eV on Mn), with Bader's analysis of the density", "program": "our DFT code", "known_error": "In our tests on ten compounds of lanthanides with 4f in the core, our DFT code's charge on the lanthanide was 0.03 to 0.08 e higher than VASP's, and no other element's differed by more."}, "notes": ["A Bader charge is not an oxidation state: in a salt it's usually smaller, and in an alloy it also counts how the atoms share the space.", "Our own script averages the atoms' charges, and gives any maximum of the density on a bond between two like atoms of a non-metal or metalloid to those atoms.", "The remaining notes are on the crystal's structure and ground state.", "Dy is calculated as trivalent, with its 4f electrons held in the core, so their moment and levels are left out. Its PAW file is pslibrary's, regenerated with an added f projector that was set by agreement with VASP.", "In our tests on oxides, the gap in r²SCAN with a U missed measured ones by 0.5 eV on average, and was about as often too wide as too narrow.", "r²SCAN+U can choose the wrong magnetic order, or give one to a crystal that really has none."], "structure": {"cell": {"a": 5.83, "b": 7.379, "c": 5.264}, "sites": [["Dy", "4c", 0.0841, 0.25, 0.4814], ["Mn", "4a", 0, 0, 0], ["O", "4c", 0.4609, 0.25, 0.6152], ["O", "8d", 0.1733, 0.5546, 0.7014]], "relaxed_in": "r²SCAN+U (U = 1.7 eV on Mn)", "starting_structure": "a measured one from the Crystallography Open Database"}, "values": {"mean_charges_e": {"Dy": 2.2, "Mn": 1.8, "O": -1.33}, "mean_basin_volumes_Å3": {"Dy": 12.9, "Mn": 7.7, "O": 12.0}}, "ground_state": {"method": "r²SCAN+U", "program": "our DFT code", "energy_above_hull_meV_per_atom": 0, "magnetic_order_without_4f_moments": "ferromagnetic"}, "notes_on_the_results": {"notes": ["The remaining notes are on the crystal's structure and ground state.", "The gap depends on the magnetic order: on the k-points of the final runs in r²SCAN+U, an order with opposed spins at +4.0 meV per Mn has a gap about 0.9 eV wider than the given order's."]}, "run_times": {"this_property": ["Our DFT code, r²SCAN+U single point with Bader charges (20 atoms, 192 k-points, spin-polarised): 35 s on 16 vCPUs (AMD EPYC)."]}}